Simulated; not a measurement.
{"formula": "AgBiS2", "space_group": "R-3m", "property": "large polarons", "method": {"name": "r²SCAN, by Fröhlich's model and Feynman's solution of it, from the band masses, the Born charges and the vibrations at Γ", "program": "dft", "known_error": "In our tests on six simple semiconductors and halides, the electrons' coupling lay within 20% of the value that follows from measurements in five (listed by Devreese, arXiv:cond-mat/0004497) and was half of it in CuCl (whose measured phonon we took from memory), and holes, edges of d or f bands and compounds of Pb, Bi or Po weren't tested."}, "notes": ["Spin–orbit coupling is left out. Where an edge is made of the levels of Bi, other than s levels, it can change that carrier's mass severalfold, and the other values change with the mass.", "Masses are in electron masses, at the polar phonons' energy from each band edge, and α is the Fröhlich coupling. The model leaves out short-range forces, which can trap a carrier whatever its α.", "Here k is in the reciprocal vectors of the cell that is given.", "The remaining notes are on the crystal's structure and ground state.", "A measured crystal that otherwise matches it is reported with a distortion to a lower symmetry, which the calculated one lacks.", "A real form can lie above another if it is made at high pressure or temperature. DFT can also misrank two forms, as r²SCAN puts rutile above anatase, and hcp Co above bcc.", "r²SCAN puts Cu's and Ag's filled d levels too high, so such a compound's gap is typically 0.6 to 1.1 eV too narrow, and can close.", "With spin–orbit coupling a gap in r²SCAN is usually too narrow, so it needn't be nearer the real one than the gap without."], "caution": "Some of these results are doubtful; see the notes after them.", "values": {"electron_frohlich_coupling": 0.748, "electron_polaron_binding_meV": 19, "electron_polaron_mass_m_e": 0.32, "hole_frohlich_coupling": 0.801, "hole_polaron_binding_meV": 21, "hole_polaron_mass_m_e": 0.36, "mean_longitudinal_polar_phonon_meV": 26}, "structure": {"cell": {"a": 4.027, "c": 19.014}, "sites": [["Ag", "3a", 0, 0, 0], ["Bi", "3b", 0, 0, 0.5], ["S", "6c", 0, 0, 0.2524]], "relaxed_in": "r²SCAN", "starting_structure": "a measured one from the Crystallography Open Database"}, "ground_state": {"method": "r²SCAN", "program": "dft", "energy_above_hull_meV_per_atom": 10, "magnetic_order": "none"}, "notes_on_the_results": {"notes": ["ε∞ is 14.63 and ε₀ is 88.2, and 1/ε∞ − 1/ε₀, as a mean over directions, is 0.0561. The longitudinal polar modes that screen most lie between 18 and 29 meV.", "Electrons, at the zone-boundary point k = (0, 0, 1.5): the conductivity mass is 0.27, and α uses ⟨√m⟩² = 0.32. Summed over the polar modes, α is 0.75, and with a mean phonon of 25 meV the length √(ħ/2mω) is 21.7 Å. The polaron is bound by 19.0 meV, and its mass is 0.32. With the band's anisotropy, the coupling is taken to add to the polaron's mass as α = 0.90 would in a round band. By direction and band, the masses run from about 0.19 to 1.5 or more, so one mass stands for them only roughly.", "Holes, at a point near k = (0.22, 0.22, 0): the conductivity mass is 0.30, and α uses ⟨√m⟩² = 0.38. Summed over the polar modes, α is 0.80, and with a mean phonon of 26 meV the length √(ħ/2mω) is 19.7 Å. The polaron is bound by 20.8 meV, and its mass is 0.36. With the band's anisotropy, the coupling is taken to add to the polaron's mass as α = 1.02 would in a round band. By direction and band, the masses run from about 0.14 to 1.0 or more, so one mass stands for them only roughly. Another valley at a point near k = (0.16, 0, 1.05), 0.13 eV further from the gap, is left out.", "With so narrow a calculated gap, ε∞ and a light band's mass can be far off, and the polarons' values with them.", "Spin–orbit coupling more than halves the gap in r²SCAN, so these values, which leave it out, may be far off.", "The remaining notes are on the crystal's structure and ground state.", "The crystal's relaxation began in space group P-3m1 with 12 atoms in the primitive cell, and ended within 0.03 Å of the higher symmetry of space group R-3m.", "The crystal lies 10 meV per atom above another structure of this formula, one from our own calculations in space group P3_121."]}, "run_times": {"this_property": ["r²SCAN DFPT Γ-point phonons, permittivity and Born charges with their ground state (4 atoms, 196 k-points, 784-point k-mesh for the density and further k-points of its own for the field's response): 71 s on 4 vCPUs (AMD EPYC).", "r²SCAN DFPT Γ-point phonons with their ground state (4 atoms, 864 k-points): 16 s on 16 vCPUs (AMD EPYC).", "r²SCAN single point with band energies, 9 runs (4 atoms, 256 k-points): from 4 s (bands at 12 k-points) to 7 s (bands at 204 k-points) on 4 vCPUs (AMD EPYC), summing to 48 s.", "Together these used 12 vCPU-minutes."]}}